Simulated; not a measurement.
{"material": "amorphous SiO₂/largely crystalline HfO₂ with an oxide layer of 50% Be and 50% V", "family": "dipole layers between amorphous silica and largely crystalline hafnia", "design": {"dopant": "V", "codopant": "Be", "share": 50}, "added_cations_1e14_per_cm2": {"Be": 3.63, "V": 3.63}, "method": "Learned potentials made this structure. NEP89 quenched the two films, and PET-MAD relaxed them, and then, with every mass set to 25 u, melted the middle of the stack at 5000 K, held it at 3200 K for 4.5 ps, cooled it to 1400 K in 9 ps and then to 100 K, and relaxed it. r²SCAN at 500 eV (PAW, Γ point, dipole correction) then relaxed it for up to 12 steps, towards 0.12 eV/Å. Atoms tagged 0 stayed where the potentials put them, and those tagged 2 moved as one body. The undoped stacks' and crystalline oxides' values were calculated beforehand in the DFT code, with the same PAW files. A threshold shift is the vacuum step of a blank, which is the same stack with a layer of HfO₂, less this stack's.", "check_against_measurements": "This method missed its check: for six elements, differences between mean shifts were 0.32 V off, where 0.25 was allowed and predicting no change gives 0.44. That supports a large change's direction, and not its size. The other quantities are unchecked. No measured shift was compared for Be. No measured shift was compared for V.", "limits": "There is no silicon channel, gate metal or fixed charge, and the layer was put at the interface by hand. The potentials have no explicit long-range electrostatics. PET-MAD's energies favour large dipoles more than r²SCAN's do, so it probably exaggerates differences between layers. The slab's free faces can set its gap. The melt's height is fixed by an assumed volume for each oxide, which the added thickness mostly repeats.", "note": "This is one small glass. Its step scatters from glass to glass by 0.6 to 1.2 V, depending on the layer, so only the mean of many is a prediction. A state's shares are as the DFT code divides it among the atoms, and another division would give other shares.", "zero_of_the_shifts": "The blank only adds HfO₂ to HfO₂, which should shift nothing, yet its vacuum step lies 0.26 ± 0.05 V from that of the stack with no layer, for an unknown cause. So the zero of these shifts is unsure by about that much, and those from the blank were mostly more negative than the measured ones.", "threshold_shift_of_all_cells_V": {"mean": 0.004, "standard_error": 0.084, "cells": 123, "mean_from_the_stack_with_no_layer": 0.261}, "r2SCAN": {"vacuum_step_hafnia_less_silica_eV": -1.326, "slab_gap_eV": 1.917, "highest_filled_state_shares": {"O": 0.95, "Si": 0.0, "Hf": 0.04, "Be": 0.0, "V": 0.0}, "lowest_empty_state_shares": {"O": 0.22, "Si": 0.0, "Hf": 0.04, "Be": 0.0, "V": 0.74}, "threshold_shift_V": 0.036, "largest_force_left_eV_per_angstrom": 0.081, "dopants": {"Be": {"effective_coordination_number": 3.11, "oxygen_bond_angstrom": 1.568, "share_of_its_oxygens_on_Si": 0.18, "share_of_its_oxygens_on_Hf": 0.45}, "V": {"effective_coordination_number": 3.79, "oxygen_bond_angstrom": 1.723, "share_of_its_oxygens_on_Si": 0.06, "share_of_its_oxygens_on_Hf": 0.65}}, "Si_O_Si_bridges": 44, "oxygens_on_one_Si": 8, "O_O_bonds": 0}, "structure_from_the_learned_potentials": {"cell_angstrom": [10.5, 10.5, 29.0], "elements": "O O O Si O Si Si Si Si O O O Si O O Si O O Si O Si O O Si O Si O Si O Si O O O O O Si O O Si O Si O O O O O O Si O O O O O O O Si O Si Si Si Si O Si O O O O O Si O O O O Hf O Hf Hf O O O O O O O O O Hf Hf O O O Hf O Hf O O O O Hf O Hf O O O Hf O Hf Hf O O O O Hf Hf Hf O Hf Hf O Hf O O O Hf Hf Hf O O O Hf O Hf O O O O O O O O Hf O O O O Be O O O Be V O Be O O O O V O O Be V O O V O", "tags": "1010011110010111110000110000100011111101010100100001000111101011010101002212212212222111212111222221221121112122122111121111221212211121211112221111111111111111111111", "positions_angstrom": [[1.962, 7.676, 10.737], [8.64, 5.703, 7.706], [2.166, 9.792, 9.304], [5.654, 4.928, 6.896], [6.681, 10.021, 9.006], [5.877, 0.921, 9.3], [0.558, 2.576, 10.842], [2.561, 6.442, 11.62], [1.543, 4.786, 9.384], [6.353, 4.644, 8.343], [8.553, 8.902, 7.588], [1.094, 2.98, 12.296], [1.719, 0.686, 8.687], [9.592, 1.968, 10.961], [7.228, 5.98, 11.82], [9.218, 0.426, 11.244], [4.516, 0.738, 10.26], [10.287, 10.122, 12.054], [2.967, 1.622, 6.118], [2.766, 3.223, 5.807], [8.082, 9.222, 9.085], [2.188, 3.916, 8.176], [8.035, 7.903, 10.066], [2.531, 1.742, 14.227], [8.873, 7.211, 5.559], [7.969, 4.474, 8.553], [9.904, 9.843, 5.547], [2.728, 4.519, 6.761], [9.495, 4.873, 12.439], [0.227, 0.651, 6.088], [0.451, 7.987, 6.928], [4.494, 1.259, 5.625], [7.355, 3.348, 12.312], [9.091, 10.254, 9.776], [8.315, 4.465, 10.087], [2.815, 8.363, 9.514], [1.523, 1.616, 9.983], [6.286, 8.354, 11.927], [8.563, 2.838, 6.165], [2.978, 1.314, 12.732], [8.208, 5.837, 6.135], [6.747, 1.951, 10.199], [2.876, 1.287, 7.712], [5.489, 1.515, 12.542], [8.455, 3.114, 7.779], [5.592, 3.574, 6.031], [1.706, 6.077, 12.951], [9.53, 8.482, 6.374], [0.432, 0.506, 7.704], [6.58, 5.996, 6.088], [1.726, 0.815, 5.426], [4.015, 6.945, 12.165], [4.114, 5.325, 7.022], [0.811, 6.047, 8.715], [7.326, 1.817, 5.75], [7.631, 7.53, 11.603], [4.115, 9.621, 12.304], [4.245, 0.689, 11.91], [4.724, 8.299, 11.598], [1.43, 6.865, 7.463], [6.89, 1.887, 11.822], [1.761, 5.754, 6.312], [8.11, 4.627, 11.67], [0.368, 3.929, 10.005], [8.563, 4.352, 5.479], [2.604, 5.191, 10.566], [5.712, 1.647, 7.863], [4.367, 8.357, 10.004], [5.797, 2.002, 6.292], [8.788, 7.861, 12.728], [2.737, 7.598, 8.093], [9.898, 2.016, 5.784], [8.287, 3.001, 21.761], [9.761, 10.0, 23.145], [8.972, 6.108, 15.062], [9.763, 3.0, 23.145], [1.924, 8.25, 22.042], [7.055, 8.269, 19.923], [0.557, 4.748, 23.513], [3.037, 6.5, 21.758], [5.982, 6.062, 16.951], [5.758, 6.502, 21.564], [8.616, 1.251, 23.574], [3.365, 4.75, 23.572], [8.285, 6.503, 21.762], [0.231, 6.164, 18.191], [2.045, 2.895, 19.045], [0.017, 2.087, 16.196], [0.556, 8.251, 23.516], [2.181, 4.739, 19.906], [5.757, 10.0, 21.564], [4.382, 7.519, 16.638], [9.318, 0.979, 19.956], [3.452, 6.303, 19.636], [0.51, 2.999, 21.557], [5.805, 1.25, 23.521], [3.039, 3.0, 21.757], [8.616, 8.252, 23.574], [4.511, 2.999, 23.148], [2.22, 8.001, 19.802], [7.174, 1.251, 22.049], [3.364, 1.251, 23.571], [2.398, 3.385, 14.453], [8.992, 0.738, 16.41], [7.176, 4.751, 22.048], [3.634, 1.106, 15.293], [5.967, 9.906, 19.341], [1.293, 7.86, 18.046], [0.508, 9.999, 21.558], [7.241, 4.75, 19.909], [0.508, 6.501, 21.559], [8.617, 4.753, 23.573], [8.876, 9.11, 16.833], [7.172, 8.252, 22.051], [1.926, 4.748, 22.042], [3.939, 2.675, 18.844], [2.75, 4.661, 16.039], [0.55, 4.412, 13.505], [9.041, 4.531, 16.98], [4.508, 10.0, 23.148], [8.137, 8.599, 15.196], [1.588, 3.429, 17.125], [2.873, 6.216, 17.674], [6.64, 6.464, 19.043], [1.925, 1.251, 22.042], [9.761, 6.501, 23.145], [10.446, 9.376, 18.509], [5.806, 4.75, 23.518], [6.255, 1.11, 16.011], [4.509, 6.499, 23.148], [5.76, 2.999, 21.564], [1.625, 7.403, 14.885], [8.28, 7.142, 17.727], [7.306, 10.013, 17.808], [3.363, 8.25, 23.57], [1.02, 5.534, 15.374], [0.556, 1.251, 23.513], [1.819, 1.102, 20.005], [7.156, 4.177, 15.091], [6.512, 1.265, 19.82], [5.769, 3.179, 19.461], [3.036, 10.0, 21.758], [8.285, 10.001, 21.761], [5.804, 8.25, 23.523], [4.963, 5.133, 19.24], [10.101, 8.846, 12.758], [0.648, 8.478, 13.75], [5.09, 9.125, 15.649], [9.818, 3.438, 14.868], [8.692, 4.528, 15.262], [9.523, 6.123, 16.95], [2.514, 8.474, 16.512], [8.604, 7.453, 14.311], [4.579, 10.49, 17.886], [1.139, 1.191, 14.894], [3.56, 6.437, 15.171], [4.888, 7.756, 18.693], [6.155, 4.334, 16.397], [0.013, 7.84, 16.344], [6.68, 3.273, 17.631], [7.494, 0.792, 16.859], [0.19, 0.361, 19.503], [4.599, 3.851, 15.994], [0.495, 1.529, 18.13], [4.836, 0.237, 16.202], [7.838, 0.6, 12.107]]}, "structure_after_r2SCAN": {"cell_angstrom": [10.5, 10.5, 29.0], "elements": "O O O Si O Si Si Si Si O O O Si O O Si O O Si O Si O O Si O Si O Si O Si O O O O O Si O O Si O Si O O O O O O Si O O O O O O O Si O Si Si Si Si O Si O O O O O Si O O O O Hf O Hf Hf O O O O O O O O O Hf Hf O O O Hf O Hf O O O O Hf O Hf O O O Hf O Hf Hf O O O O Hf Hf Hf O Hf Hf O Hf O O O Hf Hf Hf O O O Hf O Hf O O O O O O O O Hf O O O O Be O O O Be V O Be O O O O V O O Be V O O V O", "tags": "1010011110010111110000110000100011111101010100100001000111101011010101002212212212222111212111222221221121112122122111121111221212211121211112221111111111111111111111", "positions_angstrom": [[2.06, 7.674, 10.747], [8.64, 5.703, 7.706], [2.202, 9.794, 9.295], [5.654, 4.928, 6.896], [6.681, 10.021, 9.006], [5.899, 0.926, 9.292], [0.605, 2.57, 10.844], [2.69, 6.412, 11.562], [1.557, 4.788, 9.374], [6.353, 4.644, 8.343], [8.553, 8.902, 7.588], [1.227, 2.951, 12.266], [1.719, 0.686, 8.687], [9.65, 1.951, 10.992], [7.356, 5.955, 11.855], [9.283, 0.404, 11.278], [4.547, 0.729, 10.251], [10.385, 10.128, 12.079], [2.967, 1.622, 6.118], [2.766, 3.223, 5.807], [8.082, 9.222, 9.085], [2.188, 3.916, 8.176], [8.068, 7.865, 10.016], [2.741, 1.643, 14.242], [8.873, 7.211, 5.559], [7.969, 4.474, 8.553], [9.904, 9.843, 5.547], [2.728, 4.519, 6.761], [9.617, 4.777, 12.42], [0.227, 0.651, 6.088], [0.451, 7.987, 6.928], [4.494, 1.259, 5.625], [7.415, 3.324, 12.296], [9.098, 10.223, 9.821], [8.352, 4.448, 10.078], [2.866, 8.373, 9.5], [1.546, 1.609, 9.976], [6.404, 8.32, 11.895], [8.563, 2.838, 6.165], [3.049, 1.216, 12.718], [8.208, 5.837, 6.135], [6.791, 1.925, 10.2], [2.876, 1.287, 7.712], [5.55, 1.482, 12.532], [8.455, 3.114, 7.779], [5.592, 3.574, 6.031], [1.891, 6.009, 12.914], [9.53, 8.482, 6.374], [0.432, 0.506, 7.704], [6.58, 5.996, 6.088], [1.726, 0.815, 5.426], [4.16, 6.892, 12.075], [4.114, 5.325, 7.022], [0.811, 6.047, 8.715], [7.326, 1.817, 5.75], [7.752, 7.494, 11.572], [4.239, 9.568, 12.279], [4.324, 0.642, 11.89], [4.848, 8.268, 11.535], [1.43, 6.865, 7.463], [6.953, 1.861, 11.819], [1.761, 5.754, 6.312], [8.207, 4.586, 11.67], [0.404, 3.936, 10.035], [8.563, 4.352, 5.479], [2.679, 5.185, 10.497], [5.712, 1.647, 7.863], [4.435, 8.359, 9.954], [5.797, 2.002, 6.292], [8.967, 7.812, 12.635], [2.737, 7.598, 8.093], [9.898, 2.016, 5.784], [8.727, 2.794, 21.65], [10.201, 9.793, 23.034], [9.322, 6.003, 14.965], [10.203, 2.793, 23.034], [2.364, 8.043, 21.931], [7.452, 8.076, 19.815], [0.997, 4.541, 23.402], [3.477, 6.293, 21.646], [6.334, 5.902, 16.856], [6.198, 6.295, 21.452], [9.056, 1.044, 23.463], [3.805, 4.543, 23.46], [8.725, 6.296, 21.65], [0.602, 6.044, 18.107], [2.422, 2.72, 18.976], [0.278, 2.042, 16.207], [0.996, 8.044, 23.405], [2.602, 4.56, 19.807], [6.197, 9.793, 21.453], [4.728, 7.377, 16.521], [9.705, 0.789, 19.974], [3.852, 6.13, 19.53], [0.95, 2.792, 21.446], [6.245, 1.043, 23.409], [3.479, 2.793, 21.646], [9.056, 8.045, 23.463], [4.951, 2.792, 23.036], [2.63, 7.84, 19.716], [7.614, 1.044, 21.938], [3.804, 1.044, 23.46], [2.606, 3.284, 14.412], [9.298, 0.644, 16.39], [7.616, 4.544, 21.936], [3.904, 0.998, 15.237], [6.324, 9.691, 19.229], [1.676, 7.742, 17.981], [0.948, 9.792, 21.447], [7.643, 4.558, 19.792], [0.948, 6.294, 21.448], [9.057, 4.546, 23.462], [9.257, 9.011, 16.748], [7.612, 8.045, 21.94], [2.366, 4.542, 21.931], [4.32, 2.52, 18.741], [3.038, 4.559, 15.959], [0.708, 4.368, 13.471], [9.359, 4.426, 16.906], [4.948, 9.793, 23.037], [8.507, 8.498, 15.124], [1.908, 3.318, 17.088], [3.249, 6.082, 17.586], [7.036, 6.277, 18.948], [2.365, 1.044, 21.93], [10.201, 6.294, 23.034], [10.817, 9.233, 18.45], [6.246, 4.543, 23.407], [6.554, 0.958, 15.934], [4.949, 6.292, 23.037], [6.2, 2.792, 21.452], [1.899, 7.333, 14.795], [8.663, 7.008, 17.616], [7.622, 9.815, 17.692], [3.803, 8.043, 23.458], [1.301, 5.468, 15.36], [0.996, 1.044, 23.402], [2.248, 0.892, 19.887], [7.449, 4.106, 14.974], [6.881, 1.063, 19.686], [6.161, 2.982, 19.348], [3.476, 9.794, 21.647], [8.725, 9.794, 21.65], [6.244, 8.043, 23.412], [5.36, 4.958, 19.157], [10.272, 8.8, 12.704], [0.803, 8.345, 13.689], [5.388, 8.994, 15.509], [10.072, 3.337, 14.828], [8.971, 4.446, 15.202], [9.911, 6.0, 16.861], [2.87, 8.354, 16.444], [8.937, 7.355, 14.22], [4.903, 10.307, 17.784], [1.38, 1.082, 14.948], [3.844, 6.32, 15.076], [5.279, 7.6, 18.581], [6.448, 4.19, 16.287], [0.377, 7.745, 16.288], [7.018, 3.126, 17.496], [7.792, 0.611, 16.773], [0.571, 0.207, 19.449], [4.878, 3.728, 15.906], [0.794, 1.426, 18.118], [5.128, 0.09, 16.105], [7.905, 0.587, 12.134]]}, "run_times": ["melt and quench of 2 cells with the learned potential PET-MAD, 64 runs (166 atoms): 1,975 to 5,824 s each on 4 vCPUs (AMD EPYC, Intel Xeon).", "r²SCAN relaxation, 127 runs (166 atoms): 112 to 1,187 s each on 16 vCPUs (AMD EPYC, Intel Xeon).", "HSE06 single point, 4 runs (166 atoms): 580 to 856 s each on 16 vCPUs (AMD EPYC, Intel Xeon)."]}